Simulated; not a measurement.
{"formula": "C12H12Br2CdN2O2", "space_group": "P-1", "property": "effective masses", "method": {"name": "r²SCAN+rVV10 without spin–orbit coupling or phonons, as the bare bands' conductivity masses, averaged over each edge's carriers at 300 K", "program": "The DFT code and BoltzTraP2 26.3.1", "known_error": "We have no test on bands as narrow as its holes', whose masses depend strongly on the functional, and whose real carriers often hop as small polarons, while in our tests the electrons' masses of 12 semiconductors were 8% off HSE06's."}, "notes": ["A carrier's mass is the harmonic mean over directions.", "The distance to the next band is the least at one k-point, among the states within 0.1 eV of the edge.", "Coordinates of k are in the reciprocal axes of the conventional cell.", "The remaining notes are on the crystal's structure and ground state.", "The gap in r²SCAN+rVV10 is typically 20 to 30% too narrow, by our tests."], "structure": {"cell": {"a": 4.011, "b": 7.966, "c": 9.972, "alpha": 83.56, "beta": 83.28, "gamma": 84.32}, "sites": [["N", "2i", 0.0224, 0.2136, 0.7972], ["H", "2i", 0.0359, 0.6003, 0.0653], ["H", "2i", 0.0717, 0.909, 0.6873], ["H", "2i", 0.1689, 0.4154, 0.332], ["H", "2i", 0.1951, 0.5907, 0.7535], ["H", "2i", 0.3896, 0.6125, 0.1505], ["H", "2i", 0.3374, 0.7063, 0.5263], ["Cd", "1a", 0, 0, 0], ["C", "2i", 0.0242, 0.508, 0.7216], ["C", "2i", 0.1151, 0.6182, 0.1634], ["C", "2i", 0.1921, 0.2382, 0.6802], ["C", "2i", 0.264, 0.9472, 0.6072], ["C", "2i", 0.3555, 0.1132, 0.5914], ["C", "2i", 0.409, 0.8349, 0.5164], ["O", "2i", 0.2161, 0.4004, 0.6263], ["Br", "2i", 0.4208, 0.188, 0.1024]], "relaxed_in": "r²SCAN+rVV10", "starting_structure": "a measured one from the Crystallography Open Database"}, "values": {"electron_mass_mₑ": 2.6, "electron_masses_by_direction_mₑ": {"at 6° from a": 1.3, "at 16° from [011]": 3.7, "at 23° from the normal to the ac plane": 9.1}, "electron_mass_within_layers_mₑ": 1.9, "electron_density_of_states_mass_mₑ": 2.6, "effective_density_of_conduction_states_at_300_K_per_cm3": 1.1e+20, "conduction_bottom_at": "zone-boundary point k = (0, 0, 0.5)", "distance_to_the_next_conduction_band_eV": 1.48, "hole_mass_mₑ": 5.6, "hole_masses_by_direction_mₑ": {"at 2° from a": 2.5, "at 11° from [011]": 9.8, "at 21° from [01−1]": 32}, "hole_mass_within_layers_mₑ": 4.1, "hole_density_of_states_mass_mₑ": 6.8, "effective_density_of_valence_states_at_300_K_per_cm3": 4.5e+20, "valence_top_at": "near k = (0.47, −0.16, 0.25)", "distance_to_the_next_valence_band_eV": 0.16}, "ground_state": {"method": "r²SCAN+rVV10", "program": "dft", "energy_above_hull_meV_per_atom": 217, "magnetic_order": "none"}, "run_times": {"this_property": ["r²SCAN+rVV10 single point with band energies, 6 runs (31 atoms, 36 k-points): from 8 s (bands at 1 k-point) to 20 s (bands at 320 k-points) on 16 vCPUs (AMD EPYC), summing to 94 s.", "BoltzTraP2, band interpolation and Boltzmann transport (31 atoms, 4 bands, 572 irreducible k-points): 6 s on 4 vCPUs (Intel Xeon).", "Together these used 25 vCPU-minutes."]}}